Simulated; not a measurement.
{"formula": "Ba4Te3F2", "space_group": "C2/m", "property": "electric field gradients and quadrupole couplings", "method": {"name": "r²SCAN+rVV10", "program": "dft", "known_error": "In our tests on 74 crystals, 83 quadrupole couplings of various elements lay typically 10% from the measured ones, and within 25% four times in five, though small ones can be far off."}, "notes": ["The gradients are for atoms at rest. Vzz is the tensor's principal value of largest size. A coupling is the size of eQVzz/h, for the isotope's tabulated quadrupole moment Q (Stone, IAEA, INDC(NDS)-0833, 2021). A site's number counts its element's sites in the structure's order.", "Spin–orbit coupling is left out, which can move the gradients at and beside Te. In our tests it moved some heavy elements' by next to nothing, and Bi's in Bi₂Se₃ by over half.", "The remaining notes are on the crystal's structure and ground state.", "The gap in r²SCAN+rVV10 is typically 20 to 30% too narrow, by our tests.", "With spin–orbit coupling a gap in r²SCAN+rVV10 is usually too narrow, so it needn't be nearer the real one than the gap without."], "caution": "Some of these results are doubtful; see the notes after them.", "values": {"sites": {"Ba1": {"Vzz_1e21_V_per_m2": 5.96, "asymmetry": 0.1, "Vzz_axis": "at 83° to its shortest bond (to F)", "isotope": "137Ba", "quadrupole_coupling_size_MHz": 34.0, "highest_NQR_line_MHz": 17.0}, "Ba2": {"Vzz_1e21_V_per_m2": 2.65, "asymmetry": 0.75, "Vzz_axis": "at 20° to its shortest bond (to F)", "isotope": "137Ba", "quadrupole_coupling_size_MHz": 15.1, "highest_NQR_line_MHz": 8.22}, "Te1": {"Vzz_1e21_V_per_m2": 7.43, "asymmetry": 0.45}, "Te2": {"Vzz_1e21_V_per_m2": -2.05, "asymmetry": 0.89}, "F": {"Vzz_1e21_V_per_m2": -0.68, "asymmetry": 0.39}}}, "structure": {"cell": {"a": 15.127, "b": 4.672, "c": 10.061, "beta": 121.83}, "sites": [["Ba", "4i", 0.1046, 0, 0.4085], ["Ba", "4i", 0.3155, 0, 0.8904], ["Te", "2a", 0, 0, 0], ["Te", "4i", 0.3791, 0, 0.2849], ["F", "4i", 0.3092, 0, 0.6217]], "relaxed_in": "r²SCAN+rVV10", "starting_structure": "a calculated one from the Alexandria database"}, "ground_state": {"method": "r²SCAN+rVV10", "program": "dft", "energy_above_hull_meV_per_atom": 80, "magnetic_order": "none"}, "notes_on_the_results": {"notes": ["Where the asymmetry is near 1, Vzz's sign and axis say little."]}, "run_times": {"this_property": ["r²SCAN+rVV10 single point with electric field gradients (9 atoms, 135 k-points): 27 s on 4 vCPUs (AMD EPYC)."]}}